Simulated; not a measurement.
{"formula": "AgInS2", "space_group": "I-42d", "property": "an insulator's gap by GW with its levels iterated, and r²SCAN's screening held", "method": {"name": "evGW₀, starting from the crystal as relaxed in r²SCAN", "program": "VASP 6.6.1; our DFT code", "as_run": ["evGW₀, by VASP on top of our DFT code's G₀W₀, on the structure that r²SCAN relaxed in our DFT code, without spin–orbit coupling or phonons. The levels in G are iterated, while the orbitals and the screening stay r²SCAN's."], "by_quantity": ["band gap, least direct gap: evGW₀"], "in_general": "The quasiparticle levels are put back into the Green's function until they reproduce themselves, while the orbitals and the screening stay r²SCAN's. That suits s and p semiconductors, and fails where r²SCAN's bands are poor. Spin–orbit coupling and phonons are left out. On nine simple solids it missed measured gaps, with phonons' effect removed, by 0.1 eV on average and 0.4 at worst. Those tests extrapolated the basis, where this calculation takes our DFT code's correction for it, and their errors needn't hold where compact d or f levels form a band edge. Our DFT code calculates the first step and VASP the further cycles. Our own scripts extrapolate the first step in k-points, apply our DFT code's correction for the incomplete basis, add the cycles' change, and interpolate onto denser bands."}, "notes": ["evGW₀, by VASP on top of our DFT code's G₀W₀, on the structure that r²SCAN relaxed in our DFT code, without spin–orbit coupling or phonons. The levels in G are iterated, while the orbitals and the screening stay r²SCAN's."], "caution": "Some of these results are doubtful; see the notes after them.", "structure": {"cell": {"a": 5.897, "c": 11.328}, "sites": [["Ag", "4a", 0, 0, 0], ["In", "4b", 0, 0, 0.5], ["S", "8d", 0.2618, 0.25, 0.125]], "relaxed_in": "r²SCAN", "starting_structure": "a measured one from the Crystallography Open Database"}, "values": {"band_gap_by_evGW₀_in_eV": 1.87, "least_direct_gap_by_evGW₀_in_eV": 1.87}, "notes_on_the_results": {"notes": ["Band gap by evGW₀: 1.87 eV, direct, at Γ.", "Between the two edge states r²SCAN gives a gap of 0.82 eV, one step of GW from it gives 1.71 and evGW₀ gives 1.87.", "One step keeps only the share Z of the correction, 0.74 at the top and 0.78 at the bottom.", "Convergence: the first step is our DFT code's, extrapolated in its k-mesh, and with that program's own correction for its incomplete basis, which VASP's cycles lack. What the cycles add to it is VASP's, on 16 k-points with the screening cut off at 100 eV. The numerical error is about ±0.29 eV, its largest part from the first step. That error's share from the basis isn't measured for this crystal, but is taken as 40% of G₀W₀'s correction for it, and at least 0.25 eV, with more for the cycles.", "The compact d levels of Ag converge very slowly with the basis in GW, so where they form a band edge, the gap rests on our DFT code's correction for that basis, and may be off by a few tenths of an eV. Spin–orbit coupling changes r²SCAN's gap by under 0.02 eV, which isn't included."], "on_the_method": {"caveats": ["The compact d levels of Ag converge very slowly with the basis in GW, so where they form a band edge, the gap rests on our DFT code's correction for that basis, and may be off by a few tenths of an eV.", "The numerical error is about ±0.29 eV, its largest part from the first step. That error's share from the basis isn't measured for this crystal, but is taken as 40% of G₀W₀'s correction for it, and at least 0.25 eV, with more for the cycles."], "uncertainty_of_the_calculation": {"band gap": "0.29 eV"}}}, "run_times": {"this_calculation": ["Our DFT code, G₀W₀@r²SCAN quasiparticle energies with their ground state (8 atoms, 32 k-points, 491 bands, 100 eV screening cutoff): 66 s on 4 vCPUs (Intel Xeon).", "Our DFT code, G₀W₀@r²SCAN quasiparticle energies with their ground state (8 atoms, 4×4×4 k-mesh, 491 bands, 100 eV screening cutoff): 15 s on 16 vCPUs (AMD EPYC).", "Our DFT code, G₀W₀@r²SCAN quasiparticle energies without the basis correction, with their ground state (8 atoms, 4×4×4 k-mesh, 491 bands, 100 eV screening cutoff): 96 s on 4 vCPUs (Intel Xeon).", "Our DFT code, G₀W₀@r²SCAN quasiparticle energies with the basis correction, with their ground state (8 atoms, 4×4×4 k-mesh, 294 bands, 100 eV screening cutoff): 69 s on 4 vCPUs (Intel Xeon).", "Our DFT code, r²SCAN single point with band energies (8 atoms, 147 k-points, bands at 10 k-points): 13 s on 4 vCPUs (Intel Xeon).", "Our DFT code, r²SCAN+SOC single point with band energies (8 atoms, 75 k-points, with a search for the band edges over many further k-points): 31 s on 16 vCPUs (Intel Xeon)."]}}